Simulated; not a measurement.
{"formula": "CaO2", "space_group": "C2/c", "property": "point defect", "of": {"defect": "S on O's site"}, "method": {"name": "r²SCAN supercell at one k-point, searched from several starting structures in PBEsol, corrected for its size, and set against HSE06's band edges", "program": "VASP 6.6.1, with our DFT code for the band edges and the permittivity, our DFT code for the search for higher spins, and pydefect 0.10.1 for the correction", "known_error": "This sort of defect wasn't checked systematically, but donors' levels deeper than 0.1 eV were 0.4 eV from measured ones on average, and anion vacancies' 0.6 eV, and localised holes were up to 0.8 eV too deep; formation energies were 0.5 eV off for Schottky and Frenkel pairs, nearly all in halides, and a like calculation of neutral oxygen vacancies was 0.8 eV off."}, "notes": ["Charges from +2 to −2 were calculated, in a supercell of 72 atoms whose images lie 10.4 Å apart. There, at one mean-value k-point, away from Γ, VASP relaxed 20 defect structures with PBEsol, and then, with r²SCAN, the best at each charge that the defect held. A relaxation stops, often at its first step in the second functional, once it is predicted to gain under 4 meV more in the first or 8 meV in the second, and that gain is counted. One that runs out of steps may have up to 50 meV left. The size correction (after Kumagai and Oba) uses a static permittivity of 8.0 to 10.2 by axis.", "The remaining notes are on the crystal's structure and ground state.", "The gap in r²SCAN is typically 20 to 30% too narrow, by our tests."], "caution": "Some of these results are doubtful; see the notes after them.", "structure": {"cell": {"a": 7.085, "b": 3.557, "c": 6.691, "beta": 118.87}, "sites": [["Ca", "4e", 0, 0.1578, 0.25], ["O", "8f", 0.1662, 0.3433, 0.0197]], "relaxed_in": "r²SCAN", "starting_structure": "a calculated one from the Open Quantum Materials Database"}, "values": {"host_band_gap_eV": 5.3, "stable_charges": null, "transition_levels": [{"charges": "+2/+1", "above_valence_band_eV": null, "below_conduction_band_eV": null}, {"charges": "+1/0", "above_valence_band_eV": 1.76, "below_conduction_band_eV": 3.54, "kind": "hole localised at the defect"}], "formation_energy_with_fermi_level_at_valence_band_top_eV": {"+2": null, "+1": 6.96, "0": 8.72}, "formation_energy_with_fermi_level_in_mid_gap_eV": null, "growth_for_these_energies": {"chemical_potentials_from_elements_at_0_K_eV": {"S": -7.78, "O": -0.04}, "in_equilibrium_with": ["solid CaO from the Materials Project", "solid CaSO₄ from the Materials Project"]}, "unpaired_electrons": {"+2": 0, "+1": 1, "0": 0}}, "ground_state": {"method": "r²SCAN", "program": "our DFT code", "energy_above_hull_meV_per_atom": 0, "magnetic_order": "none"}, "notes_on_the_results": {"notes": ["Aligned by the mean electrostatic potential, HSE06's valence-band top lies 0.83 eV below r²SCAN's, and its conduction-band bottom 0.81 eV above r²SCAN's, whose gap is 3.67 eV with the supercell's settings. Unless it is said below, a deep level stays put while those edges move, so its depth changes by that edge's shift.", "The level (+2/+1) isn't settled, since if the localised hole comes out too deep, it comes out too near the valence band. At the level (+1/0) the hole is localised on and around one S (one with 2 O neighbours). Its energy is taken from the orbital that it empties, in the distorted cell with that orbital filled, since r²SCAN would spread it out, and moves with the valence-band top from r²SCAN to HSE06.", "At a charge of 0, it has 2 O at 1.60 Å, where O had 1 O at 1.49 Å, and lies 0.5 Å off the site, and one O atom has moved 1.4 Å towards the defect's site. At a charge of +2, it has 2 O at 1.50 Å, where O had 1 O at 1.49 Å, and lies 0.7 Å off the site, and one O atom has moved 1.4 Å towards the defect's site. At a charge of −2, it has 2 O at 1.60 Å, where O had 1 O at 1.49 Å, and lies 0.6 Å off the site, and one O atom has moved 1.4 Å towards the defect's site. At a charge of +1 the defect has the localised hole. 41% of its orbital is on one S, with 43% in all on three O nearby. The S's 2 bonds to O, of 1.60 Å, shorten by 0.08 Å.", "By these energies the crystal can't form from O₂ at 1000 K and 1 bar (−1.10 eV for O), so the growth that needs the least of that gas is taken, whether or not it is the best.", "Where a closed shell's last filled and first empty orbitals lay close in energy and were at least partly localised, our DFT code relaxed it in r²SCAN both without spin and as a triplet. For the charge of +2, where they lay 0.42 eV apart, the triplet puts a hole into the valence band, and so isn't counted as a state of the defect; its total energy is 0.17 eV higher than the closed shell's. No state with opposed spins and no net moment was sought.", "The following capture's numbers are only for information, and aren't settled, since the energy of one of its two charges isn't. At a charge of −1 the defect can capture a hole from the valence-band top, which frees 2.67 eV. Its luminescence isn't settled, since with the atoms held the charge of 0 didn't stay on the defect, so these numbers are only for information. The atoms then move, by 2.9 amu^½ Å in mass-weighted distance, and give 1.95 eV to phonons, so the emission peaks at 0.72 eV. Of that relaxation, 0.25 eV is the correction for the cell's size, mostly for the ions' polarisation beyond it. The motion and its forces are only those within the cell. By the forces that set off that motion, the phonons' mean energy is 27 meV, and so the Huang–Rhys factor is 73. That makes the band 0.54 eV wide at half its height in the cold, and 0.78 eV at 300 K. The two states' parabolas cross 0.07 eV up, which is the classical barrier to capture without light. Any error in HSE06's gap passes into these energies. This capture is at the level (0/−1), 2.67 eV above the valence-band top and 2.63 eV below the conduction-band bottom. That isn't among the levels above, since the state at a charge of −1 seems to miss being stable by 0.10 eV (which isn't settled) where it comes nearest. In that state, with one unpaired electron and 91% of the atoms' spin on two O, it has 2 O at 1.59 Å, where O had 1 O at 1.49 Å, and lies 0.5 Å off the site, and one O atom has moved 1.5 Å towards the defect's site.", "This method gives each carrier all of its band edge's move from r²SCAN to HSE06, or none of it, though a carrier may really take a part. Carriers that several atoms near the defect share are given none, which may leave the calculated state too low at a charge of +2. So the energy at a charge of +2 turns on that, and isn't settled. That leaves the list of stable charges and the level (+2/+1) unsettled.", "At a charge of −2, but for the move of the conduction-band bottom to HSE06's, electrons are bound hardly more deeply than in the perfect crystal, if at all, and may lie on the host. So that charge isn't counted. By this method a hole also traps itself in the perfect crystal, by 1.00 eV, so no more than the rest of its depth binds it to the defect. Whether a charge more negative than 0 is stable isn't known, since that turns on an energy that this method can't give.", "These numbers aren't settled, and are only for information. The charges that came out stable are +2, +1, 0 and −2.", "By this method, the last hole at a charge of +2 is bound hardly more deeply, if at all, than one that traps itself in the perfect crystal, which gains 1.00 eV with its self-interaction avoided. So it may belong or pass to the host, and that charge may not be stable. An electron that might trap itself beside it wasn't sought. Only the nearest neighbours are listed, so longer bonds may be left out. HSE06 often makes so wide a gap too narrow, by a few tenths of an eV or, in the widest, by over 2 eV, so levels may lie further from one edge or both than is given, and one just inside the true gap may be missed. The edges' error also passes into the formation energies of charged states, and of those with a shallow or localised carrier.", "At one or more charges, the potentials at the distant atoms, on which the correction for the supercell's size is aligned, disagree among themselves. So that correction is unusually uncertain there, and the values that it's likeliest to spoil aren't given."]}, "run_times": {"this_property": ["Our DFT code, r²SCAN single point (6 atoms, 144 k-points): 5 s on 4 vCPUs (AMD EPYC).", "Our DFT code, HSE06 single point with band energies (6 atoms, 81 k-points, bands at 5 k-points): 21 s on 16 vCPUs (AMD EPYC).", "Our DFT code, r²SCAN single point with band energies (6 atoms, 256 k-points, bands at 4 k-points): 7 s on 4 vCPUs (AMD EPYC).", "Our DFT code, r²SCAN DFPT Γ-point phonons, permittivity and Born charges with their ground state (6 atoms, 144 k-points, further k-points of its own for the field's response): 11 s on 16 vCPUs (AMD EPYC).", "pydefect, finite-size charge corrections, 34 runs: 2 to 4 s each on 4 vCPUs (AMD EPYC), summing to 96 s.", "Our DFT code, r²SCAN relaxation of a supercell's atoms, to compare its spins, 2 runs (72 atoms, 1 k-point): 41 s (2 steps) and 6.0 min (spin-polarised, 9 steps) on 4 vCPUs (Intel Xeon).", "Its runs, timed or not, include those on the perfect crystal, and any on an element, but not those behind its hull of competing phases."]}}